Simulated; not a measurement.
{"film": "amorphous ZnSnO₃", "guest": "Be", "method": "Plane-wave PAW DFT in our DFT code, at Γ, in fixed periodic cells with one added atom of the guest. Many starts were proposed by a learned potential, and r²SCAN found every structure here, with a cutoff of 330 eV, coarse grids and a held total spin. Energies are single points at those structures, with a free spin and the program's search for lower electronic states, in r²SCAN, r²SCAN+rVV10 and PBEsol at 570 eV, and in HSE06 and DD-PBE0 at 510 eV. (The cutoffs are smooth, and the program's warnings quote their upper ends, 10% higher.) Another method may prefer another site, spin or path than r²SCAN's. DD-PBE0 is PBE0 with 1/ε∞ of exact exchange, here 0.24. A full shell with a wide gap was tested for a magnetic state only in r²SCAN. There is no spin–orbit coupling, and no thermal or zero-point term. A cell's highest filled and lowest empty Kohn–Sham levels are given where they lie at the guest, shifted for its images, which can put them outside the gap.", "cells": "The film is modelled by 6 periodic cells, with no surface, which were chosen from 8 for a low energy and a wide gap. First the learned potential PET-MAD-S 1.6 quenched them from the melt at a median rate of about 60 K/ps, with springs to keep hot anions from pairing. r²SCAN, in an earlier build of our DFT code, then aged each by keeping whichever of over 100 local disturbances lowered it, and r²SCAN+rVV10 relaxed it to zero stress. This record uses 2 of them.", "check_against_measurements": "We found no measured energy of solution or charge level to check these against. Ten ions' bonds in silica, two silicate glasses and As₂Se₃ were a mean of 3.7% from those in X-ray absorption, and mostly too long, which missed our mark of 3%. The measured ions have compensating charges nearby, which these lack, and six are in a glass of another composition.", "known_errors": "Cells scatter by a median 0.14 eV, and in 10 trials another seed's first search moved the stablest energy by a mean of 0.15 eV (each about 6% of a typical one), and at worst by 0.65 eV. In cells four times as large, 9 energies at charge +1 moved by a mean of 0.02 eV (about 1%), 16 at +2 by 0.10 eV (2%), and 10 at higher charges by 0.25 eV (5%), and at worst by 0.53 eV. About a tenth of charged sites have a potential that is centred away from the guest, and can be further off. VASP's r²SCAN, at the same structures, differed from 21 energies of solution by a mean of 0.04 eV (1.5%). A search twice as hard found a site over 0.1 eV lower for 16 of 81 charges, and ended that much higher for 3. Real films have rarer and deeper sites, and other defects, than a few small cells do, and their density may differ.", "film_alone": {"atoms_in_a_cell": {"O": 63, "Sn": 21, "Zn": 21}, "density_g_per_cm3": 6.42, "r²SCAN_permittivity_at_Γ_as_a_median_of_three_cells": {"static": 15.03, "optical": 4.12}, "gap_at_Γ_eV": {"r²SCAN": 1.27, "r²SCAN+rVV10": 1.23, "PBEsol": 0.72, "HSE06": 2.41, "DD-PBE0": 3.04}}, "definitions": "An energy of solution is that of moving one atom from its own crystal (hcp Be, relaxed in each semilocal method on a dense mesh), or from the vacuum, to the lowest site found in a cell. Any electrons go to or from the middle of that method's gap. A real contact sets another Fermi level, and each eV higher adds the charge × 1 eV, so a negative energy needn't mean that the metal dissolves. A charge is the whole cell's, and needn't be the guest's oxidation state. Its images are corrected by Kumagai and Oba's scheme. Charges from 0 to +2 were tried. A learned potential relaxed over 100 starts in a cell, in its voids and its bonds, and at each charge r²SCAN relaxed the lowest few and some others. In cell 1 r²SCAN also started from low sites found there for Zn. In cell 2 r²SCAN also started from low sites found there for Cu and Zn. The guest replaces no atom, so a slow reaction with the film could end lower. A charge has values only if r²SCAN leaves no loose electron, hole or spin in the film in at least half of the cells, though the film's own bonds may take up or give a pair of electrons. A level under 0 or over the gap lies in a band. Two of the film's atoms count as bonded up to 0.33 Å over their covalent radii's sum, unless both are Si, Ge, B or P and they share two or more N, O or C neighbours. A bond is listed as broken or made only if their distance also changes by over 0.5 Å, and a metal's contacts with metals, Si or Ge aren't listed.", "stablest_charge_at_mid-gap": {"r²SCAN": "+2", "r²SCAN+rVV10": "+2", "PBEsol": "+2", "HSE06": "+2", "DD-PBE0": "+2"}, "its_mean_energy_of_solution_eV": {"from_its_crystal": {"r²SCAN": -5.06, "r²SCAN+rVV10": -5.17, "PBEsol": -5.14}, "from_the_free_atom": {"r²SCAN": -8.86, "r²SCAN+rVV10": -9.05, "PBEsol": -9.13, "HSE06": -9.32, "DD-PBE0": -9.34}}, "methods_agree_on": {"the_sign_from_its_crystal": true, "the_sign_from_the_free_atom": true}, "by_charge": {"+2": {"mean_from_its_crystal_eV": {"r²SCAN": -5.06, "r²SCAN+rVV10": -5.17, "PBEsol": -5.14}, "mean_from_the_free_atom_eV": {"r²SCAN": -8.86, "r²SCAN+rVV10": -9.05, "PBEsol": -9.13, "HSE06": -9.32, "DD-PBE0": -9.34}, "r²SCAN_lowest_sites": {"cell 1": {"from_its_crystal_eV": -4.7, "charge_correction_in_that_eV": 0.49, "film's_bonds_changed": "none", "neighbours_Å": "O 1.60, O 1.64, O 1.72, O 1.75", "guest's_Bader_charge_e": 1.76, "cell's_moment_μB": 0, "atoms_within_3.6_Å_of_the_guest_xyz": "O -1.51 0.53 -0.13; O -0.29 -1.54 -0.48; O 1.34 0.93 -0.54; O 0.47 -0.14 1.67; Sn 2.36 0.25 1.23; Zn -0.71 -2.03 1.79; Sn -2.36 -1.35 -1.09; O 2.56 -1.31 -0.69; Zn -2.37 0.66 1.68; Sn -1.78 2.45 -0.84; Sn 1.08 -2.60 -1.48; O 1.16 -1.01 -2.90; O -2.54 -2.07 0.77; O -1.78 -0.54 -2.82; Sn 2.57 0.24 -2.19; Zn 1.66 2.99 -0.06; O -0.76 2.17 -2.60; O -0.22 3.49 0.04; O -1.68 -0.42 3.08"}, "cell 2": {"from_its_crystal_eV": -5.42, "charge_correction_in_that_eV": 0.5, "film's_bonds_changed": {"broken": {"Zn–O": 5}, "made": {"Sn–O": 1, "Zn–O": 5}}, "neighbours_Å": "O 1.59, O 1.60, O 1.69, O 1.70", "guest's_Bader_charge_e": 1.76, "cell's_moment_μB": 0, "atoms_within_3.6_Å_of_the_guest_xyz": "O 1.29 -0.76 0.54; O -0.55 1.17 0.93; O -0.02 0.68 -1.55; O -1.00 -1.33 -0.31; Zn 2.57 0.20 -0.40; Zn 0.48 -2.62 -0.56; Zn -1.81 -1.47 1.46; Sn -1.56 -0.57 -2.20; Zn 1.47 -0.70 2.49; Sn -2.52 1.63 0.54; O -2.90 0.55 -1.20; O -0.31 -1.60 2.81; O -2.99 -0.02 1.57; O 0.03 -1.73 -2.91; Sn -0.18 2.19 2.69; Sn 0.30 2.44 -2.52"}}}}, "charges_with_no_value": {"0": "In r²SCAN an electron lies in the film, away from the guest, in most or all of the cells.", "+1": "In r²SCAN an electron lies in the film, away from the guest, in most or all of the cells."}, "run_times": ["the guest's starting places, by geometry alone, 2 runs: 6 to 9 s each on 4 vCPUs (AMD EPYC 9755).", "relaxations with a learned potential, and not DFT, 12 runs (106 atoms): 3 to 13 s each on one shared H100.", "relaxations at each charge, in r²SCAN at the searches' cutoff, in our DFT code, 2 runs (106 atoms): 32 to 34 s each on one H100.", "relaxations at each charge, in r²SCAN at the searches' cutoff, in our DFT code, 3 runs (106 atoms): 2 to 143 s each on 4 vCPUs (AMD EPYC 9755).", "single points in r²SCAN, then r²SCAN+rVV10, then PBEsol, with the search for lower states, in our DFT code, 4 runs (105 to 106 atoms): 123 to 207 s each on 8 vCPUs (AMD EPYC, AMD EPYC 9755).", "single points in HSE06, then DD-PBE0, with the search for lower states, in our DFT code, 2 runs (105 atoms): 32 to 37 s each on one H200.", "relaxations of the film with the guest taken out, in r²SCAN at the searches' cutoff, in our DFT code, 2 runs (105 atoms): 111 to 227 s each on 4 vCPUs (AMD EPYC 9755).", "single points in HSE06, then DD-PBE0, with the search for lower states, in our DFT code, 2 runs (106 atoms): 28 to 43 s each on one H100.", "single points in r²SCAN, with the search for lower states, in our DFT code (105 atoms): 57 s on 8 vCPUs (AMD EPYC 9755).", "the free atom in r²SCAN, in our DFT code (1 atoms): 161 s on 8 vCPUs (AMD EPYC).", "the free atom in r²SCAN+rVV10, in our DFT code (1 atoms): 165 s on 8 vCPUs (AMD EPYC).", "the free atom in PBEsol, in our DFT code (1 atoms): 28 s on 8 vCPUs (AMD EPYC).", "the free atom in HSE06, in our DFT code (1 atoms): 61 s on 8 vCPUs (AMD EPYC).", "the free atom in DD-PBE0, in our DFT code (1 atoms): 58 s on 8 vCPUs (AMD EPYC).", "the guest's own crystal, relaxed in r²SCAN, in our DFT code (2 atoms): 19 s on 8 vCPUs (AMD EPYC).", "the guest's own crystal, relaxed in r²SCAN+rVV10, in our DFT code (2 atoms): 23 s on 8 vCPUs (AMD EPYC).", "the guest's own crystal, relaxed in PBEsol, in our DFT code (2 atoms): 16 s on 8 vCPUs (AMD EPYC)."]}